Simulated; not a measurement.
{"formula": "Sr2Co2O5", "space_group": "Cc", "property": "relaxed structure and formation energy", "method": {"name": "r²SCAN", "program": "dft", "known_error": "On oxides and halides in our tests, it missed measured formation enthalpies by 0.07 eV per atom and volumes by 1% on average. Its competing phases and elements may have used one too. Put on one zero, their energies agreed within 0.13 meV per atom in nine of ten, but about one magnetic run in fifty ended in another state."}, "notes": ["A learned potential took the relaxation's first steps, and DFT finished it. No distortion of lower symmetry was looked for, except any that an order of spins or orbitals brings, so the crystal may be unstable against one.", "The hull is built from a list of measured and predicted phases of these elements, in the same method. Most of those were relaxed by a learned potential and then loosely by DFT, which in a few left the potential's cell as it was.", "In our tests the cohesive energies of 22 transition metals missed by 0.4 eV per atom on average, and a compound carries its elements' errors in proportion.", "A label such as Sr1 counts that element's sites, in the structure's order.", "A real form can lie above another if it is made at high pressure or temperature. DFT can also misrank two forms, as r²SCAN puts rutile above anatase, and hcp Co above bcc.", "r²SCAN can choose the wrong magnetic order, or give one to a crystal that really has none."], "caution": "Some of these results are doubtful; see the notes after them.", "structure": {"cell": {"a": 16.632, "b": 5.581, "c": 5.452, "beta": 108.83}, "sites": [["Sr", "4a", 0, 0.2387, 0], ["Sr", "4a", 0.2233, 0.259, 0.2214], ["Co", "4a", 0.1176, 0.2525, 0.6209], ["Co", "4a", 0.3606, 0.1919, 0.8297], ["O", "4a", 0.1053, 0.482, 0.369], ["O", "4a", 0.1184, 0.0133, 0.8527], ["O", "4a", 0.2507, 0.2918, 0.7627], ["O", "4a", 0.3604, 0.111, 0.491], ["O", "4a", 0.4668, 0.298, 0.9841]], "relaxed_in": "r²SCAN", "before_relaxation": {"source": "a measured one from the Crystallography Open Database", "space_group": "Ima2", "cell": {"a": 15.778, "b": 5.574, "c": 5.47}, "sites": [["Sr", "8c", 0.1116, 0.0102, 0], ["Co", "4a", 0, 0, 0.496], ["Co", "4b", 0.25, 0.563, 0.02], ["O", "4b", 0.25, 0.6284, 0.372], ["O", "8c", 0.0055, 0.7456, 0.249], ["O", "8c", 0.1425, 0.0376, 0.504]]}}, "values": {"formation_energy_eV_per_atom": -2.104, "energy_above_hull_meV_per_atom": 33, "cohesive_energy_eV_per_atom": 5.13, "band_gap_eV": 0.63, "gap_is_direct": true, "least_direct_gap_eV": 0.63, "density_g_per_cm3": 5.17, "volume_Å3_per_atom": 13.3, "magnetic_order": "antiferromagnetic", "kind_of_order_is_decided_in_this_method": true, "net_moment_μB_per_formula_unit": 0.0, "dimensions_of_bonding": 3, "is_polar": true, "nearest_neighbours_Å": {"Co–O": 1.79, "Sr–O": 2.42}, "neighbours": {"Sr1 and Sr2": "9 O at 2.42 to 3.17 Å [1 more O at 3.59 to 3.64 Å]", "Co1": "6 O (5 at 1.84 to 2.11 and 1 at 2.39 Å) [CoO₆ octahedron, uneven bonds, angles 84 to 95°]", "Co2": "4 O at 1.79 to 1.91 Å [CoO₄, with angles of 101 to 140°]", "O1": "2 Co at 1.84 and 2.06 Å (168° apart) and 4 Sr at 2.59 to 2.68 Å", "O2": "2 Co at 1.84 and 2.09 Å (179° apart) and 4 Sr (1 at 2.58, 1 at 2.59 and 2 at 2.67 Å)", "O3": "2 Co at 1.83 and 2.11 Å (155° apart) and 4 Sr at 2.54 to 3.10 Å", "O4": "2 Co at 1.90 and 1.91 Å (131° apart) and 2 Sr at 2.42 and 2.45 Å", "O5": "2 Co at 1.79 and 2.39 Å and 4 Sr at 2.52 to 3.17 Å"}, "shortest_distances_of_other_pairs_Å": {"Sr–Co": 3.18, "Co–Co": 3.47, "Sr–Sr": 3.52}, "lowest_mixture_of_other_formulas": [{"formula": "Sr12Co10O27", "space_group": "P1", "share_of_atoms": 0.778, "formation_energy_eV_per_atom": -2.207, "structure_is_from": "the Materials Project"}, {"formula": "SrCo2O4", "space_group": "Pmmn", "share_of_atoms": 0.222, "formation_energy_eV_per_atom": -1.894, "structure_is_by_analogy": true}], "energy_above_that_mixture_meV_per_atom": 33}, "measured": ["Measured at an unlisted temperature, in space group Ima2: a = 15.778 Å, b = 5.574 Å and c = 5.470 Å (Solid State Sciences 10, 1924, 2008; COD 1528661). The relaxed volume is 0.4% smaller. The relaxed crystal is less symmetric than the measured one: its cell's shape differs by strains of up to 0.4%, and its atoms are displaced by up to 0.15 Å.", "The measured magnetic order is antiferromagnetic, in a G-type pattern, at 10 K, by neutron diffraction, on a powder (Muñoz et al., Physical Review B, 2008).", "The measured ordered moment of its Co atoms is 3.12 ± 0.13 μB, the larger of two, on the octahedral site, at 10 K, by neutron diffraction, on a powder (Muñoz et al., Physical Review B, 2008).", "The measured Néel temperature is 537 K, by differential scanning calorimetry, on a polycrystal (Muñoz et al., Physical Review B, 2008).", "A real order can be non-collinear, or repeat over a longer distance than any of the few arrangements that are calculated.", "An ordered moment that is measured by neutrons includes the orbital part, and in an antiferromagnet is lowered by zero-point fluctuations of the spins, while a calculated one is the spin within a sphere.", "Measured on Sr2Co2O5 (Ima2): volume 13.36 Å³/atom (diffraction)."], "notes_on_the_results": {"notes": ["The crystal's relaxation began in space group Ima2 with 18 atoms in the primitive cell, and didn't keep that symmetry.", "Through its 9 O, each Sr shares faces with 5 Sr and 4 Co, edges with 2 Co, and corners with 9 Sr and 2 Co. Through its 6 O, Co1 shares faces with 8 Sr, and corners with 6 Co (Co–O–Co 152 to 179°). Through its 4 O, Co2 shares edges with 4 Sr, and corners with 4 Sr and 4 Co (Co–O–Co 131 to 155°).", "The formation energy is relative to fcc Sr (ferromagnetic in r²SCAN, unlike the real metal; the moments lower that metal by about 8 meV per Sr atom), ferromagnetic fcc Co (lower in r²SCAN than its usual form) and O₂ molecules.", "Another structure of this formula, one from the Materials Project in space group Cc too but with its atoms arranged differently, lies 7 meV per atom below the crystal. That structure has a formation energy of −2.111 eV per atom and 13.3 Å³ per atom, and is listed with 18 atoms in its primitive cell. On its own mesh of k-points, that structure's gap is 0.7 eV in r²SCAN (a full calculation may find another magnetic order, and a gap that differs by about 1 eV).", "Another structure of this formula, one from the Materials Project in space group P2_12_12_1, lies 2 meV per atom above the crystal, which counts as a tie, and has nearly the same volume.", "The band gap is direct, at a point near k = (1.01, 0.32, −0.23). The valence bands are as high at the zone-boundary point k = (0.5, 0.5, 0), to within 0.01 eV. Here k is in the reciprocal axes of the conventional cell.", "Without a U, the gap in r²SCAN of a compound with moments on an open d shell can be several times too narrow."]}, "run_times": {"relaxation_and_ground_state": ["r²SCAN single point, 2 runs (18 atoms): 35 s (144 k-points, light settings) and 38 s (36 k-points, spin-polarised) on 4 vCPUs (AMD EPYC).", "r²SCAN single point, 24 runs (spin-polarised): from 16 s (18 atoms, 120 k-points, light settings) to 91 s (36 atoms, 60 k-points, light settings) on 16 vCPUs, summing to 17 min.", "r²SCAN relaxation, 4 runs (spin-polarised): from 32 s (18 atoms, 147 k-points, 5 steps) to 2.5 min (18 atoms, 120 k-points, 7 steps) on 16 vCPUs, summing to 5.2 min.", "r²SCAN single point (18 atoms, 120 k-points, spin-polarised, light settings): 30 s on 16 vCPUs (AMD EPYC).", "r²SCAN single point with band energies, 3 runs (18 atoms, 147 k-points, spin-polarised): from 47 s (bands at 30 k-points) to 1.9 min (bands at 278 k-points) on 16 vCPUs (AMD EPYC), summing to 4.0 min.", "Together these used 7.1 vCPU-hours."]}}